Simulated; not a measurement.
{"formula": "Zr2Pd2GaSb", "space_group": "I-42d", "property": "second-order optical susceptibility", "method": {"name": "r²SCAN perturbation theory to third order, for the electrons at low frequency with the ions held", "program": "The DFT code, with our own scripts for the figures over directions", "known_error": "The error of these figures isn't known, since our tests against measurement counted no such run."}, "notes": ["The response has local fields but no excitons, and keeps r²SCAN's own gap, which is about 0.6 eV on its k-mesh, though a mesh can miss the band edges.", "A direction in square brackets is a lattice vector's.", "The values leave out spin–orbit coupling.", "The remaining notes are on the crystal's structure and ground state.", "In an intermetallic compound, boride, carbide or silicide of a transition metal, the gap in r²SCAN can be too wide as well as too narrow."], "caution": "Some of these results are doubtful; see the notes after them.", "values": {"powder_d_pm_per_V": null, "largest_d_with_pump_and_harmonic_polarised_alike_pm_per_V": null}, "structure": {"cell": {"a": 6.266, "c": 12.507}, "sites": [["Zr", "8c", 0, 0, 0.2441], ["Pd", "8d", 0.246, 0.25, 0.125], ["Ga", "4a", 0, 0, 0], ["Sb", "4b", 0, 0, 0.5]], "relaxed_in": "r²SCAN", "starting_structure": "a calculated one from the Open Quantum Materials Database"}, "ground_state": {"method": "r²SCAN", "program": "dft", "energy_above_hull_meV_per_atom": 0, "magnetic_order": "none"}, "notes_on_the_results": {"notes": ["This run failed a check, so its figures are only in these notes, as calculated, and aren't given as values. In r²SCAN the least direct gap is only 0.65 eV, under our limit of 0.7 eV, below which a response of third order depends strongly on the gap, and may not be converged.", "d = χ⁽²⁾/2 in pm/V, with x, y and z along a, b and c: d₁₄ = +281, and symmetry gives the rest.", "Kurtz and Perry's root mean square over orientations, as for a powder, is 238 pm/V. With the pump and its harmonic polarised alike, d reaches 325 pm/V, along [221].", "The electrons' refractive index at low frequency is 4.351 for light polarised across c and 4.354 along it. Miller's ratio, the powder's d over the cube of the mean susceptibility of 17.9, is 0.041 pm/V. The run bounds its own numerical error at 0.74 pm/V in an entry of d."]}, "run_times": {"this_property": ["r²SCAN DFPT Raman tensors and χ⁽²⁾ with their ground state (12 atoms, 4×4×4 k-mesh, 9×9×9 k-mesh for the density and further k-points of its own for the field's response): 9.6 min on 16 vCPUs (Intel Xeon)."]}}